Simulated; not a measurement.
{"formula": "Ti2MnPt", "space_group": "P4/mmm", "property": "magnetic ground state among collinear orders", "method": {"name": "r²SCAN", "program": "dft", "known_error": "On metals of V to Ni other than oxides and halides in our tests, it told rightly whether a magnet has a net moment or is an antiferromagnet in 82 of 96, made strong magnets' net moments 14% too large on average, and gave moments to 13 of 22 that have no magnetic order. Its competing phases and elements may have used any of our builds. Put on one zero, their energies agreed within 0.13 meV per atom in nine of ten, but about one magnetic run in fifty ended in another state."}, "notes": ["The moments are spins alone, and a site's is that within a sphere whose radius is about 0.4 of its atom's shortest bond.", "The values with spin–orbit coupling rest on a further run, with no atom moved and the spins started along c. All the others leave it out.", "Moments that are too large can reverse the polarisation's sign, as they do in iron.", "In our tests r²SCAN made most magnetic metals' net moments too large, a few by over half. A weak moment can be several times too large, and even a large one may not be real."], "caution": "Some of these results are doubtful; see the notes after them.", "values": {"magnetic_order": "ferrimagnetic", "kind_of_order_is_decided_in_this_method": true, "net_moment_μB_per_formula_unit": 0.87, "magnetisation_T": 0.17, "site_moments_μB": {"Ti": -0.83, "Mn": 2.98, "Pt": 0.07}, "spin_polarisation_at_fermi_level_percent": -28, "with_spin_orbit": {"sizes_of_spin_moments_μB": {"Ti": 0.82, "Mn": 2.97}, "net_spin_moment_μB_per_formula_unit": 0.88}, "without_it_on_the_same_k_points": {"sizes_of_spin_moments_μB": {"Ti": 0.83, "Mn": 2.98}, "net_spin_moment_μB_per_formula_unit": 0.86}, "list_of_orders_from_another_structure_or_filling": [{"order": "parallel spins on Mn with Ti opposed", "energy_meV_per_magnetic_atom": 0}, {"order": "spins opposed in all of the Mn–Ti pairs at 2.71 Å, none of the Mn–Mn pairs at 3.37 Å, 1/5 of the Ti–Ti pairs at 4.24 Å and 1/4 of the Mn–Mn pairs at 4.24 Å (0.8 μB on only 3/4 of the Ti)", "energy_meV_per_magnetic_atom": 111}, {"order": "spins opposed in all of the Mn–Ti pairs at 2.71 Å, half of the Mn–Mn pairs at 3.37 Å, none of the Ti–Ti pairs at 4.24 Å and none of the Mn–Mn pairs at 4.24 Å (0.9 μB on only half of the Ti)", "energy_meV_per_magnetic_atom": 162}, {"order": "the ground state's order (spins opposed in all of the Mn–Ti pairs at 2.71 Å, none of the Mn–Mn pairs at 3.37 Å, none of the Ti–Ti pairs at 4.24 Å and none of the Mn–Mn pairs at 4.24 Å)", "energy_meV_per_magnetic_atom": 171}]}, "structure": {"cell": {"a": 4.299, "c": 3.29}, "sites": [["Ti", "2e", 0, 0.5, 0.5], ["Mn", "1a", 0, 0, 0], ["Pt", "1c", 0.5, 0.5, 0]], "relaxed_in": "r²SCAN", "starting_structure": "a calculated one from the Alexandria database"}, "ground_state": {"method": "r²SCAN", "program": "dft", "energy_above_hull_meV_per_atom": 64}, "notes_on_the_results": {"notes": ["By their coarse meshes of k-points, the list's energies can be several meV off.", "The runs in the list of orders had another structure, spin state or filling of the orbitals than the ground state, so their energies don't measure the coupling of its spins.", "The polarisation is averaged over about 0.1 eV, and is negative since it favours the minority spin.", "Another structure of this formula, one from OQMD in space group P4/mmm too but with its atoms arranged differently, lies 43 meV per atom below the crystal.", "This is the lowest state found from 12 collinear starts. The list's distances and energies, per Mn, are from rougher runs with fewer k-points, on the structure to which parallel spins first relaxed. With the two compared states relaxed and with the full k-points, the best other state whose large spins aren't parallel, which has no moments, lies 18.7 meV per Mn higher. The list leaves out further states, from +174 up."]}}